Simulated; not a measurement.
{"formula": "ScFe4Al8", "space_group": "I4/mmm", "property": "shifts of the vibrations at Γ with pressure", "method": {"name": "harmonic modes at Γ, from force constants by displacements in r²SCAN, in cells with 2% less and more volume, with the shape and atoms relaxed, in the same magnetic order", "program": "The DFT code, with our own scripts for the modes and their slopes", "known_error": "In our only test on a metal, Sb, the slope was nearly twice the measured one, while in 14 insulators without moments, half of 62 measured slopes, all under 10 cm⁻¹ per GPa, were met within 0.4."}, "notes": ["A Grüneisen parameter is −d ln ν/d ln V, and a slope is that times the frequency over the bulk modulus, both at zero pressure and 0 K.", "In our tests, two codes' Grüneisen parameters differed by up to 0.15 for lines above 170 cm⁻¹, and mostly by up to 0.4 for those from 90 to 150, and none under 90 was compared. For a line near 90 cm⁻¹ that pressure softens fast, they were −5.9 and −4.4.", "In our tests on 20 non-magnetic metals in r²SCAN, 1.5 times the k-points along each axis changed the highest line's Grüneisen parameter by 3% or less in 18, and by 10 and 14% in the other two.", "The k-points can move a metal's low modes far: in our tests a denser mesh raised one by half in one metal, and made a large imaginary one real in another.", "The remaining notes are on the crystal's structure and ground state.", "r²SCAN can give a metal moments that are too large, or that the real one lacks, and can choose the wrong order."], "caution": "Some of these results are doubtful; see the notes after them.", "structure": {"cell": {"a": 8.609, "c": 4.97}, "sites": [["Sc", "2a", 0, 0, 0], ["Fe", "8f", 0.25, 0.25, 0.25], ["Al", "8i", 0.3375, 0, 0], ["Al", "8j", 0.2815, 0.5, 0]], "relaxed_in": "r²SCAN", "starting_structure": "a calculated one from the Materials Project"}, "values": {"highest_mode_slope_cm-1_per_GPa": 5.3, "highest_mode_gruneisen_parameter": 1.56, "least_gruneisen_parameter_of_modes_from_50_cm-1": 0.89, "modes": [{"frequency_cm-1": 153, "symmetry": "Eu", "allowed_in": "infrared", "gruneisen_parameter": 1.5, "slope_cm-1_per_GPa": 1.9, "kinetic_energy_and_motion": "Sc 47%, Fe 28%, Al 25%"}, {"frequency_cm-1": 160, "symmetry": "B1u", "allowed_in": "neither Raman nor infrared", "gruneisen_parameter": 1.2, "slope_cm-1_per_GPa": 1.6, "kinetic_energy_and_motion": "Fe 100%"}, {"frequency_cm-1": 179, "symmetry": "A2u", "allowed_in": "infrared", "gruneisen_parameter": 1.77, "slope_cm-1_per_GPa": 2.6, "kinetic_energy_and_motion": "Sc 68%, Fe 29%"}, {"frequency_cm-1": 180, "symmetry": "B1g", "allowed_in": "Raman", "gruneisen_parameter": 0.96, "slope_cm-1_per_GPa": 1.4, "kinetic_energy_and_motion": "Al 100%"}, {"frequency_cm-1": 181, "symmetry": "Eg", "allowed_in": "Raman", "gruneisen_parameter": 1.58, "slope_cm-1_per_GPa": 2.4, "kinetic_energy_and_motion": "Al 100%"}, {"frequency_cm-1": 187, "symmetry": "B2u", "allowed_in": "neither Raman nor infrared", "gruneisen_parameter": 1.58, "slope_cm-1_per_GPa": 2.4, "kinetic_energy_and_motion": "Al 100%"}, {"frequency_cm-1": 216, "symmetry": "A1u", "allowed_in": "neither Raman nor infrared", "gruneisen_parameter": 1.92, "slope_cm-1_per_GPa": 3.4, "kinetic_energy_and_motion": "Fe 100%"}, {"frequency_cm-1": 220, "symmetry": "A2u", "allowed_in": "infrared", "gruneisen_parameter": 1.53, "slope_cm-1_per_GPa": 2.8, "kinetic_energy_and_motion": "Al 43%, Fe 39%, Sc 17%"}, {"frequency_cm-1": 224, "symmetry": "B1u", "allowed_in": "neither Raman nor infrared", "gruneisen_parameter": 2.21, "slope_cm-1_per_GPa": 4.1, "kinetic_energy_and_motion": "Fe 100%"}, {"frequency_cm-1": 224, "symmetry": "Eu", "allowed_in": "infrared", "gruneisen_parameter": 1.26, "slope_cm-1_per_GPa": 2.3, "kinetic_energy_and_motion": "Fe 86%"}, {"frequency_cm-1": 247, "symmetry": "B2u", "allowed_in": "neither Raman nor infrared", "gruneisen_parameter": 0.89, "slope_cm-1_per_GPa": 1.8, "kinetic_energy_and_motion": "Fe 93%"}, {"frequency_cm-1": 250, "symmetry": "Eu", "allowed_in": "infrared", "gruneisen_parameter": 1.18, "slope_cm-1_per_GPa": 2.4, "kinetic_energy_and_motion": "Fe 54%, Al 42%"}, {"frequency_cm-1": 261, "symmetry": "Eu", "allowed_in": "infrared", "gruneisen_parameter": 1.5, "slope_cm-1_per_GPa": 3.2, "kinetic_energy_and_motion": "Al 58%, Fe 41%"}, {"frequency_cm-1": 274, "symmetry": "B2g", "allowed_in": "Raman", "gruneisen_parameter": 1.97, "slope_cm-1_per_GPa": 4.5, "kinetic_energy_and_motion": "Al 100%"}, {"frequency_cm-1": 277, "symmetry": "A2u", "allowed_in": "infrared", "gruneisen_parameter": 1.26, "slope_cm-1_per_GPa": 2.9, "kinetic_energy_and_motion": "Fe 75%, Al 21%"}, {"frequency_cm-1": 281, "symmetry": "A2g", "allowed_in": "neither Raman nor infrared", "gruneisen_parameter": 1.53, "slope_cm-1_per_GPa": 3.5, "kinetic_energy_and_motion": "Al 100%"}, {"frequency_cm-1": 287, "symmetry": "Eu", "allowed_in": "infrared", "gruneisen_parameter": 1.25, "slope_cm-1_per_GPa": 3.0, "kinetic_energy_and_motion": "Al 66%, Sc 28%"}, {"frequency_cm-1": 288, "symmetry": "A1g", "allowed_in": "Raman", "gruneisen_parameter": 2.26, "slope_cm-1_per_GPa": 5.4, "kinetic_energy_and_motion": "Al 100%"}, {"frequency_cm-1": 300, "symmetry": "B1g", "allowed_in": "Raman", "gruneisen_parameter": 1.66, "slope_cm-1_per_GPa": 4.1, "kinetic_energy_and_motion": "Al 100%"}, {"frequency_cm-1": 301, "symmetry": "A1g", "allowed_in": "Raman", "gruneisen_parameter": 1.77, "slope_cm-1_per_GPa": 4.4, "kinetic_energy_and_motion": "Al 100%"}, {"frequency_cm-1": 332, "symmetry": "A2g", "allowed_in": "neither Raman nor infrared", "gruneisen_parameter": 1.45, "slope_cm-1_per_GPa": 4.0, "kinetic_energy_and_motion": "Al 100%"}, {"frequency_cm-1": 340, "symmetry": "Eu", "allowed_in": "infrared", "gruneisen_parameter": 1.64, "slope_cm-1_per_GPa": 4.6, "kinetic_energy_and_motion": "Al 78%, Fe 22%"}, {"frequency_cm-1": 351, "symmetry": "Eg", "allowed_in": "Raman", "gruneisen_parameter": 1.28, "slope_cm-1_per_GPa": 3.7, "kinetic_energy_and_motion": "Al 100%"}, {"frequency_cm-1": 360, "symmetry": "B2u", "allowed_in": "neither Raman nor infrared", "gruneisen_parameter": 1.43, "slope_cm-1_per_GPa": 4.3, "kinetic_energy_and_motion": "Al 94%"}, {"frequency_cm-1": 363, "symmetry": "A2u", "allowed_in": "infrared", "gruneisen_parameter": 1.44, "slope_cm-1_per_GPa": 4.3, "kinetic_energy_and_motion": "Al 89%"}, {"frequency_cm-1": 398, "symmetry": "B2g", "allowed_in": "Raman", "gruneisen_parameter": 2.09, "slope_cm-1_per_GPa": 6.9, "kinetic_energy_and_motion": "Al 100%"}, {"frequency_cm-1": 414, "symmetry": "Eu", "allowed_in": "infrared", "gruneisen_parameter": 1.56, "slope_cm-1_per_GPa": 5.3, "kinetic_energy_and_motion": "Al 83%, Fe 17%"}], "bulk_modulus_GPa": 121, "percent_change_of_axes_for_1_percent_of_volume": {"a": 0.32, "c": 0.35}}, "ground_state": {"method": "r²SCAN", "program": "dft", "energy_above_hull_meV_per_atom": 0, "magnetic_order": "ferromagnetic"}, "notes_on_the_results": {"notes": ["If it's really a metal, free electrons largely hide the infrared lines.", "A separate calculation of its harmonic spectrum, by frozen waves, found no imaginary mode at its own wavevectors."]}, "run_times": {"this_property": ["r²SCAN relaxation in a fixed cell, 5 runs (13 atoms, 500 k-points, spin-polarised): from 11 s (2 steps) to 21 s (3 steps) on 16 vCPUs (AMD EPYC), summing to 89 s.", "r²SCAN finite-difference Γ-point phonons with their ground state, 3 runs (13 atoms, 500 k-points, spin-polarised): 5.4 to 6.5 min each on 16 vCPUs (AMD EPYC), summing to 18 min.", "Together these used 5.1 vCPU-hours."]}}